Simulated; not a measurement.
{"formula": "Au5Sn7", "space_group": "C2/m", "property": "orbital make-up of the electronic states", "method": {"name": "r²SCAN, with Löwdin's projections of the states", "program": "our DFT code", "known_error": "In our tests on 61 crystals, our DFT code and VASP agreed within 0.05 eV on a centre and 1 point on a share nine times in ten, but another choice of orbitals often changes a share by 10 to 60% of itself, and typically moves a centre by 0.1 eV, or by 0.3 for an early metal's d and 0.7 for a metal's p."}, "notes": ["Our DFT code projects the states on free atoms' orbitals, made orthogonal by Löwdin's method, and our own script averages over energy, so counts and shares are approximate.", "A shell's centre is the mean energy of the middle 80% of its filled states, over all its element's atoms, and its marks are the means around their 10% and 90% points. Its count includes its share of the bonds, so a formally empty shell has one too.", "Energies are from the Fermi level, and states are counted down to −12 eV, or −17 for Sn 5s and Sn 5p. A shell may have gaps between its marks, so its centre is a mean and needn't be a level. Weight in a distant band can pull a mark far out, and the centre too.", "Densities of states are of both spins, and are converged to about 5%, except beside narrow peaks and in dips. Those at the Fermi level are averaged over about 0.1 eV, so beside a steep edge they take in its tail.", "The rest of the states lies in shells that aren't named, such as most elements' outer s, or in no orbital, as between the atoms. Most metals' empty p shells aren't projected on, so their neighbours' counts and shares take in part of that weight.", "These states are calculated without spin–orbit coupling, which would split Au 5d and Sn 5p."], "values": {"filled_shells": {"Au 5d": {"electrons_per_atom": 9.6, "centre_eV": -5.14, "lower_mark_eV": -6.3, "upper_mark_eV": -3.9}, "Sn 5s": {"electrons_per_atom": 1.7, "centre_eV": -6.93, "lower_mark_eV": -9.7, "upper_mark_eV": -1.8}, "Sn 5p": {"electrons_per_atom": 2.5, "centre_eV": -3.35, "lower_mark_eV": -7.3, "upper_mark_eV": -0.5}}, "states_at_the_fermi_level_per_eV_per_atom": 0.38, "mean_states_per_eV_per_atom_in_ranges_from_the_fermi_level": {"−1.5 to 0 eV": 0.42, "−0.3 to 0 eV": 0.39, "0 to 0.3 eV": 0.38, "0 to 1.5 eV": 0.43}, "shares_at_the_fermi_level_percent": {"Sn 5p": 69, "Sn 5s": 11, "Au 5d": 9, "the rest": 11}, "states_at_the_fermi_level_per_eV_per_atom_of_its_element": {"Au 5d": 0.081, "Sn 5s": 0.074, "Sn 5p": 0.44}}, "structure": {"cell": {"a": 13.917, "b": 3.812, "c": 11.34, "beta": 104.47}, "sites": [["Au", "2a", 0, 0, 0], ["Au", "4i", 0.1164, 0, 0.4141], ["Au", "4i", 0.3047, 0, 0.1934], ["Sn", "2d", 0, 0.5, 0.5], ["Sn", "4i", 0.0457, 0, 0.7797], ["Sn", "4i", 0.2494, 0, 0.641], ["Sn", "4i", 0.3399, 0, 0.9517]], "relaxed_in": "r²SCAN", "starting_structure": "a calculated one from the Alexandria database"}, "ground_state": {"method": "r²SCAN", "program": "our DFT code", "energy_above_hull_meV_per_atom": 66, "magnetic_order": "none"}, "notes_on_the_results": {"notes": ["Within 1.5 eV of the Fermi level the density of states, per eV and atom and averaged over about 0.1 eV, is highest (0.49) at −0.60 eV. Within 1.5 eV of the Fermi level it is lowest (0.37) at +0.10 eV."]}, "run_times": {"this_property": ["Our DFT code, r²SCAN single point with density of states (12 atoms, 400 k-points, 1,944-point k-mesh for the density of states): 92 s on 16 vCPUs (AMD EPYC)."]}}